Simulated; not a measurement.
{"material": "amorphous Mg₀.₇Hf₀.₃O₁.₃ on monolayer WS₂", "family": "amorphous insulators on monolayer channels", "design": {"channel": "WS2", "host": "Mg", "guest": "Hf", "share": 0.3, "nitrogen": 0}, "what": "one periodic stack of amorphous Mg₀.₇Hf₀.₃O₁.₃ and monolayer WS₂, with two interfaces", "formula": "Hf17Mg39W12H8O77S24", "method": "A stack is periodic, with one perfect trigonal prismatic sheet of 12 formula units between the two faces of a film of the insulator. The film was melted and quenched alone by the learned potential PET-MAD, with every mass set to 25 u, and four hydrogens on each face, which extra anions balance (two H₂O in an oxide). Restraints kept it within 21 Å, the anions apart, and each hydrogen on an anion near its face. That potential, with D3's dispersion, laid the sheet on the film and set the stack's height. Then r²SCAN+rVV10 relaxed its atoms for up to about eight steps at Γ, and r²SCAN at one other k-point lined up the sheet and the film's middle by the potentials at their atoms. The insulator's edges are medians over 6 cells of the glass alone, which PET-MAD quenched and r²SCAN relaxed. They are from PBE0 with 1/ε∞ of exact exchange, in one snapshot of PET-MAD's zero-point and 300 K vibrations. The sheet is cut from the 2H crystal, as r²SCAN+rVV10 relaxes that. Its edges are the free sheet's in HSE06, each moved as spin–orbit coupling moves r²SCAN's. The code is our DFT code, but for the crystal, the spin–orbit shifts and the glass's ε∞, which are VASP's.", "check_against_measurements": {"summary": "This method failed its check, against 20 barriers for holes by photoemission on MoS₂ and WS₂ of one or more layers. A change of insulator was 1.31 eV off (root mean square), where 0.5 was allowed and predicting no change gives 1.28. The values were 1.0 eV off, and the worst, one each of TiO₂ and ZnO, 2.5 eV. Three changes of channel on silica were 0.95 eV off, against 0.57. Six conduction edges by internal photoemission were from 0.4 eV too low to 1.4 eV too high. These figures are from before hydrogen was tethered to the anions in the melt. The channel's gap, which the barrier for electrons subtracts, is unchecked, as are the density, the permittivity and the bonds.", "properties": {}}, "caveats": ["The barriers rest on the dipoles of the film's faces, which the potential and the assumed amount of hydrogen set, and the standard errors leave that out. The potential feels no long-range field, and nothing keeps a film unpolarised. So a stack's barriers are for the film's middle, between faces whose own can differ by 2 eV. An insulator that is grown on a sheet may meet it quite differently, and its screening of the sheet's gap isn't included.", "A stack has a gap if r²SCAN gives it over 0.3 eV at its one k-point. The others are averaged in, and the mean is unsound if they are the majority.", "By our own rule, a cell is partly crystallised if its cations' strongest Bragg peak is over half a perfect crystal's. Glassy ones have 0.15 to 0.4 of it, and some lie between.", "The hybrid's gaps of these glasses can miss those of real films by about 2 eV either way. Silica's is 9.9 eV against a measured 8.9 (Afanas'ev and Stesmans, 2000).", "The quick quench leaves defects in some films, such as molecules of water, or silicon with under four anions."], "this_stack": {"electron_barrier_ev": 3.297, "hole_barrier_ev": 0.613, "r2scan_gap_at_one_k_point_ev": 1.256}, "mean_of_all_stacks": {"electron_barrier_ev": 2.588, "hole_barrier_ev": 1.318, "percent_with_a_gap": 100.0}, "partly_crystallised": false, "strongest_bragg_peak_of_the_cations": 0.203, "closest_pair_across_without_hydrogen": {"atoms": "S–O", "angstrom": 2.76}, "hydrogens_on_no_anion": 0, "oxygens_with_two_or_more_hydrogens": 0, "quench_ps": 15.0, "structure_from_learned_potential": {"lattice_angstrom": [[10.97, 0.0, 0.0], [-5.485, 9.5, 0.0], [0.0, 0.0, 25.085]], "sites_fractional": [["W", 0.1756, 0.6789, 0.0584], ["S", 0.8417, 0.3458, 0.9963], ["S", 0.8428, 0.3452, 0.1212], ["W", 0.3431, 0.0113, 0.0591], ["S", 0.0076, 0.678, 0.9971], ["S", 0.009, 0.6788, 0.1209], ["W", 0.1757, 0.1795, 0.0594], ["S", 0.8416, 0.8447, 0.9969], ["S", 0.8421, 0.8465, 0.1218], ["W", 0.3431, 0.5119, 0.0583], ["S", 0.0097, 0.1783, 0.9963], ["S", 0.0086, 0.1794, 0.1211], ["W", 0.5083, 0.8452, 0.0587], ["S", 0.1752, 0.512, 0.996], ["S", 0.1757, 0.5106, 0.1191], ["W", 0.508, 0.3444, 0.0591], ["S", 0.1745, 0.0107, 0.9985], ["S", 0.1761, 0.0122, 0.1213], ["W", 0.6752, 0.6804, 0.0598], ["S", 0.3424, 0.3449, 0.9965], ["S", 0.3422, 0.3458, 0.1213], ["W", 0.8419, 0.0118, 0.0588], ["S", 0.5096, 0.6791, 0.9965], ["S", 0.507, 0.6786, 0.1213], ["W", 0.6758, 0.1784, 0.0586], ["S", 0.3418, 0.8452, 0.9963], ["S", 0.341, 0.8442, 0.1211], ["W", 0.8426, 0.5115, 0.0595], ["S", 0.509, 0.1786, 0.9962], ["S", 0.5091, 0.1785, 0.1211], ["W", 0.0069, 0.8443, 0.0595], ["S", 0.6763, 0.5141, 0.9993], ["S", 0.6751, 0.5116, 0.1216], ["W", 0.008, 0.3444, 0.0581], ["S", 0.6756, 0.0117, 0.9963], ["S", 0.675, 0.0119, 0.121], ["O", 0.0652, 0.9161, 0.5828], ["O", 0.8677, 0.2668, 0.5466], ["Mg", 0.2251, 0.0432, 0.5313], ["Mg", 0.8373, 0.7264, 0.3725], ["Mg", 0.1732, 0.8136, 0.5845], ["Mg", 0.7176, 0.3854, 0.3878], ["Mg", 0.506, 0.2027, 0.8727], ["O", 0.0805, 0.3007, 0.7279], ["O", 0.6462, 0.7322, 0.7454], ["Hf", 0.5354, 0.6224, 0.3548], ["Mg", 0.8237, 0.7318, 0.7392], ["Hf", 0.607, 0.1376, 0.7752], ["O", 0.1079, 0.3345, 0.8327], ["O", 0.8773, 0.7213, 0.4897], ["Hf", 0.2157, 0.4784, 0.7758], ["O", 0.0615, 0.5466, 0.5135], ["Mg", 0.4711, 0.974, 0.6635], ["Hf", 0.063, 0.652, 0.8234], ["O", 0.5767, 0.3226, 0.6056], ["O", 0.3428, 0.0074, 0.6056], ["Hf", 0.0592, 0.1058, 0.4137], ["Mg", 0.3475, 0.103, 0.3424], ["O", 0.7686, 0.1093, 0.2928], ["Mg", 0.2282, 0.3532, 0.5355], ["O", 0.047, 0.535, 0.748], ["O", 0.4282, 0.0159, 0.8203], ["Mg", 0.0628, 0.8442, 0.4519], ["O", 0.681, 0.5361, 0.6853], ["Mg", 0.5248, 0.6089, 0.4995], ["Hf", 0.2712, 0.6996, 0.4956], ["O", 0.0952, 0.6328, 0.6275], ["Hf", 0.6436, 0.8915, 0.4394], ["O", 0.3934, 0.4706, 0.779], ["O", 0.2356, 0.6176, 0.4186], ["O", 0.7541, 0.3444, 0.749], ["Mg", 0.0444, 0.5218, 0.3831], ["O", 0.8933, 0.0278, 0.5769], ["O", 0.1629, 0.106, 0.6689], ["Mg", 0.9096, 0.8899, 0.5299], ["Hf", 0.5142, 0.3258, 0.522], ["O", 0.3124, 0.2392, 0.5665], ["O", 0.8138, 0.1438, 0.7738], ["Hf", 0.5009, 0.5714, 0.7066], ["O", 0.3054, 0.8046, 0.6921], ["O", 0.6205, 0.4167, 0.8862], ["O", 0.5328, 0.2881, 0.7988], ["Mg", 0.2396, 0.9861, 0.8338], ["O", 0.195, 0.1247, 0.7929], ["O", 0.2489, 0.1798, 0.3839], ["O", 0.6805, 0.4084, 0.4701], ["Mg", 0.4548, 0.9778, 0.5462], ["O", 0.9694, 0.6471, 0.4079], ["O", 0.1987, 0.8439, 0.5036], ["Hf", 0.3737, 0.1884, 0.6382], ["O", 0.5138, 0.6835, 0.6366], ["Mg", 0.3764, 0.2856, 0.7639], ["O", 0.6569, 0.5339, 0.3661], ["O", 0.7767, 0.9754, 0.6608], ["O", 0.3367, 0.7698, 0.5717], ["Mg", 0.2505, 0.5932, 0.2712], ["O", 0.4363, 0.1226, 0.5], ["O", 0.9293, 0.7123, 0.2996], ["Mg", 0.9805, 0.5678, 0.2803], ["O", 0.6002, 0.0023, 0.5989], ["O", 0.8517, 0.3195, 0.6506], ["Mg", 0.6356, 0.9145, 0.3179], ["O", 0.5587, 0.9553, 0.3804], ["Hf", 0.719, 0.565, 0.6062], ["O", 0.8708, 0.6322, 0.7957], ["O", 0.7163, 0.8233, 0.3624], ["Mg", 0.9978, 0.1357, 0.7769], ["O", 0.3278, 0.5538, 0.5114], ["O", 0.7947, 0.7701, 0.6073], ["O", 0.105, 0.5956, 0.223], ["O", 0.8782, 0.3635, 0.4257], ["O", 0.8333, 0.0744, 0.4346], ["O", 0.1585, 0.6646, 0.3231], ["O", 0.5152, 0.6738, 0.4277], ["Hf", 0.658, 0.8519, 0.5968], ["O", 0.02, 0.207, 0.35], ["Mg", 0.9829, 0.2885, 0.2847], ["Mg", 0.1024, 0.8029, 0.3495], ["O", 0.6952, 0.2223, 0.8503], ["O", 0.4974, 0.1553, 0.6968], ["Mg", 0.8054, 0.1405, 0.6083], ["O", 0.3, 0.5448, 0.6985], ["Mg", 0.4419, 0.3353, 0.4014], ["Hf", 0.1027, 0.7019, 0.7008], ["Mg", 0.1133, 0.978, 0.7365], ["Mg", 0.9268, 0.2564, 0.4776], ["O", 0.85, 0.5221, 0.5681], ["Mg", 0.2, 0.3333, 0.6675], ["Mg", 0.2829, 0.4656, 0.4361], ["O", 0.1772, 0.3947, 0.2677], ["O", 0.1594, 0.8377, 0.7725], ["O", 0.2546, 0.663, 0.8125], ["Mg", 0.4577, 0.0404, 0.4276], ["Mg", 0.9142, 0.3234, 0.7249], ["O", 0.9911, 0.7974, 0.6864], ["Hf", 0.9852, 0.438, 0.5879], ["O", 0.2906, 0.9247, 0.3777], ["Mg", 0.8928, 0.253, 0.8486], ["O", 0.4544, 0.7237, 0.3071], ["Mg", 0.2219, 0.2874, 0.3177], ["O", 0.6696, 0.8211, 0.5152], ["O", 0.5757, 0.5272, 0.5547], ["O", 0.9307, 0.4641, 0.8535], ["O", 0.2974, 0.174, 0.2808], ["O", 0.3583, 0.444, 0.3648], ["Mg", 0.8446, 0.2063, 0.3725], ["Hf", 0.9626, 0.9572, 0.6413], ["O", 0.2992, 0.1427, 0.8901], ["Mg", 0.367, 0.8449, 0.7722], ["Hf", 0.8826, 0.546, 0.4837], ["Mg", 0.3415, 0.7759, 0.3651], ["Mg", 0.6764, 0.3352, 0.6775], ["O", 0.3896, 0.3509, 0.6863], ["Mg", 0.1639, 0.2045, 0.8626], ["O", 0.0737, 0.0167, 0.4824], ["O", 0.8967, 0.3922, 0.3213], ["O", 0.5538, 0.9553, 0.7368], ["O", 0.9515, 0.0922, 0.8632], ["O", 0.4184, 0.3928, 0.4715], ["O", 0.9246, 0.9532, 0.739], ["O", 0.1171, 0.2892, 0.4645], ["O", 0.0112, 0.9075, 0.3845], ["Mg", 0.7275, 0.9401, 0.7361], ["Hf", 0.7412, 0.4304, 0.8209], ["Mg", 0.3058, 0.6391, 0.63], ["O", 0.1547, 0.4078, 0.6023], ["O", 0.4735, 0.8915, 0.4761], ["O", 0.1189, 0.8127, 0.8776], ["O", 0.5273, 0.2192, 0.3809], ["H", 0.3182, 0.182, 0.2436], ["H", 0.9283, 0.7707, 0.2714], ["H", 0.7154, 0.1524, 0.2808], ["H", 0.0889, 0.5466, 0.1899], ["H", 0.2785, 0.1104, 0.9267], ["H", 0.1019, 0.7999, 0.9154], ["H", 0.8912, 0.0004, 0.8779], ["H", 0.6554, 0.4662, 0.9195]]}, "structure_after_r2scan": {"lattice_angstrom": [[10.97, 0.0, 0.0], [-5.485, 9.5, 0.0], [0.0, 0.0, 25.085]], "sites_fractional": [["W", 0.2257, 0.7024, 0.0682], ["S", 0.8927, 0.369, 0.0052], ["S", 0.8907, 0.3667, 0.13], ["W", 0.3928, 0.035, 0.0687], ["S", 0.0588, 0.7018, 0.0058], ["S", 0.0592, 0.7031, 0.1307], ["W", 0.2259, 0.2032, 0.0687], ["S", 0.892, 0.8688, 0.0054], ["S", 0.8921, 0.8696, 0.131], ["W", 0.393, 0.5353, 0.0677], ["S", 0.0601, 0.2027, 0.0054], ["S", 0.0586, 0.2024, 0.131], ["W", 0.559, 0.8686, 0.0678], ["S", 0.2259, 0.5358, 0.0053], ["S", 0.2276, 0.5359, 0.13], ["W", 0.5586, 0.3683, 0.0683], ["S", 0.2251, 0.0347, 0.0074], ["S", 0.2253, 0.0351, 0.131], ["W", 0.7258, 0.703, 0.0684], ["S", 0.3925, 0.3684, 0.0054], ["S", 0.3928, 0.3694, 0.1311], ["W", 0.8926, 0.0359, 0.0678], ["S", 0.5596, 0.7022, 0.0053], ["S", 0.5588, 0.7022, 0.1307], ["W", 0.7253, 0.2013, 0.0674], ["S", 0.3921, 0.8689, 0.0055], ["S", 0.3927, 0.8682, 0.131], ["W", 0.8932, 0.5355, 0.0684], ["S", 0.5577, 0.2013, 0.0053], ["S", 0.5598, 0.202, 0.1307], ["W", 0.0576, 0.8679, 0.0683], ["S", 0.7266, 0.5363, 0.0067], ["S", 0.726, 0.5356, 0.1309], ["W", 0.0593, 0.3688, 0.068], ["S", 0.7257, 0.0349, 0.0049], ["S", 0.7256, 0.0354, 0.1303], ["O", 0.0533, 0.9075, 0.5798], ["O", 0.8535, 0.2634, 0.546], ["Mg", 0.2168, 0.0369, 0.5287], ["Mg", 0.8244, 0.7186, 0.3744], ["Mg", 0.1643, 0.808, 0.5821], ["Mg", 0.7065, 0.3763, 0.3798], ["Mg", 0.4929, 0.1994, 0.8687], ["O", 0.0703, 0.3006, 0.726], ["O", 0.6333, 0.7281, 0.7432], ["Hf", 0.5244, 0.6216, 0.3518], ["Mg", 0.8123, 0.7302, 0.7388], ["Hf", 0.597, 0.1362, 0.7725], ["O", 0.0982, 0.3349, 0.8305], ["O", 0.8593, 0.7127, 0.4842], ["Hf", 0.2073, 0.4791, 0.773], ["O", 0.0501, 0.54, 0.5118], ["Mg", 0.4599, 0.9727, 0.6605], ["Hf", 0.0519, 0.6491, 0.8216], ["O", 0.5658, 0.3183, 0.6023], ["O", 0.3334, 0.0052, 0.6012], ["Hf", 0.0462, 0.0977, 0.4137], ["Mg", 0.3296, 0.0973, 0.3378], ["O", 0.7515, 0.0881, 0.2721], ["Mg", 0.2191, 0.349, 0.5339], ["O", 0.0367, 0.535, 0.747], ["O", 0.4162, 0.0168, 0.8185], ["Mg", 0.049, 0.8344, 0.451], ["O", 0.6685, 0.5314, 0.6824], ["Mg", 0.5141, 0.6035, 0.4961], ["Hf", 0.258, 0.6909, 0.4924], ["O", 0.0872, 0.6287, 0.6262], ["Hf", 0.6377, 0.8873, 0.4379], ["O", 0.382, 0.4667, 0.7763], ["O", 0.2165, 0.6032, 0.4159], ["O", 0.7434, 0.3445, 0.7482], ["Mg", 0.0233, 0.5037, 0.3822], ["O", 0.8835, 0.0244, 0.5739], ["O", 0.1513, 0.1017, 0.6664], ["Mg", 0.8948, 0.8834, 0.5261], ["Hf", 0.5032, 0.3201, 0.5172], ["O", 0.3028, 0.2345, 0.5628], ["O", 0.8037, 0.1442, 0.7717], ["Hf", 0.4901, 0.568, 0.7037], ["O", 0.2921, 0.8121, 0.6911], ["O", 0.6121, 0.4091, 0.8896], ["O", 0.5223, 0.2916, 0.798], ["Mg", 0.2261, 0.9826, 0.8318], ["O", 0.1856, 0.1227, 0.7909], ["O", 0.2344, 0.178, 0.3797], ["O", 0.6688, 0.4, 0.4661], ["Mg", 0.4452, 0.9724, 0.5416], ["O", 0.9561, 0.636, 0.4053], ["O", 0.1886, 0.8367, 0.5006], ["Hf", 0.3639, 0.186, 0.6345], ["O", 0.5022, 0.6754, 0.633], ["Mg", 0.366, 0.2821, 0.7603], ["O", 0.642, 0.5298, 0.3629], ["O", 0.7664, 0.9682, 0.6585], ["O", 0.3283, 0.7646, 0.5679], ["Mg", 0.2227, 0.5732, 0.271], ["O", 0.4277, 0.117, 0.4952], ["O", 0.9135, 0.7048, 0.2976], ["Mg", 0.9519, 0.5516, 0.2796], ["O", 0.5888, 0.997, 0.5964], ["O", 0.8403, 0.3181, 0.6495], ["Mg", 0.6283, 0.9214, 0.3161], ["O", 0.6114, 0.0126, 0.3812], ["Hf", 0.7048, 0.5587, 0.6029], ["O", 0.8583, 0.6298, 0.7959], ["O", 0.7038, 0.8216, 0.361], ["Mg", 0.986, 0.1351, 0.774], ["O", 0.3174, 0.548, 0.509], ["O", 0.7822, 0.7642, 0.6032], ["O", 0.0667, 0.5565, 0.2189], ["O", 0.8669, 0.3518, 0.427], ["O", 0.8348, 0.0603, 0.442], ["O", 0.1329, 0.6457, 0.32], ["O", 0.5013, 0.67, 0.4244], ["Hf", 0.6463, 0.8463, 0.5946], ["O", 0.988, 0.1905, 0.3509], ["Mg", 0.9421, 0.264, 0.2871], ["Mg", 0.0883, 0.7942, 0.347], ["O", 0.683, 0.2187, 0.8486], ["O", 0.4875, 0.1547, 0.6951], ["Mg", 0.7938, 0.1358, 0.607], ["O", 0.2899, 0.5459, 0.6962], ["Mg", 0.431, 0.3347, 0.3951], ["Hf", 0.0914, 0.7007, 0.6986], ["Mg", 0.099, 0.9743, 0.7346], ["Mg", 0.9231, 0.2505, 0.4795], ["O", 0.8406, 0.521, 0.5657], ["Mg", 0.1869, 0.3275, 0.6653], ["Mg", 0.2731, 0.458, 0.4332], ["O", 0.137, 0.3729, 0.265], ["O", 0.1435, 0.834, 0.772], ["O", 0.2451, 0.6625, 0.8111], ["Mg", 0.4574, 0.0433, 0.4212], ["Mg", 0.9046, 0.3252, 0.7235], ["O", 0.9775, 0.7935, 0.6847], ["Hf", 0.9727, 0.4349, 0.5865], ["O", 0.2894, 0.9172, 0.3686], ["Mg", 0.8822, 0.252, 0.8459], ["O", 0.4395, 0.7275, 0.3075], ["Mg", 0.1956, 0.2756, 0.3157], ["O", 0.6563, 0.8151, 0.5129], ["O", 0.5635, 0.52, 0.5508], ["O", 0.9196, 0.462, 0.8531], ["O", 0.2692, 0.1618, 0.2764], ["O", 0.3431, 0.444, 0.3579], ["Mg", 0.812, 0.1796, 0.3814], ["Hf", 0.9533, 0.9515, 0.6369], ["O", 0.2875, 0.1419, 0.89], ["Mg", 0.355, 0.8447, 0.77], ["Hf", 0.8683, 0.536, 0.481], ["Mg", 0.3111, 0.7512, 0.3615], ["Mg", 0.6659, 0.3346, 0.6756], ["O", 0.3777, 0.3474, 0.6828], ["Mg", 0.1552, 0.2044, 0.8583], ["O", 0.0651, 0.0084, 0.4806], ["O", 0.8616, 0.3777, 0.3217], ["O", 0.5436, 0.9539, 0.735], ["O", 0.9435, 0.0933, 0.8629], ["O", 0.4109, 0.3901, 0.4662], ["O", 0.9111, 0.9492, 0.7407], ["O", 0.1108, 0.2828, 0.463], ["O", 0.0032, 0.8997, 0.3827], ["Mg", 0.7164, 0.9362, 0.734], ["Hf", 0.7299, 0.4286, 0.82], ["Mg", 0.2933, 0.6258, 0.6241], ["O", 0.1438, 0.4043, 0.6], ["O", 0.4591, 0.8825, 0.4672], ["O", 0.1116, 0.811, 0.8775], ["O", 0.5108, 0.2169, 0.3746], ["H", 0.2835, 0.1655, 0.2387], ["H", 0.9039, 0.7657, 0.2726], ["H", 0.6951, 0.1242, 0.2569], ["H", 0.0507, 0.4661, 0.2071], ["H", 0.2664, 0.1083, 0.9263], ["H", 0.1026, 0.7987, 0.9155], ["H", 0.8809, 0.996, 0.8715], ["H", 0.6608, 0.4545, 0.9219]]}, "definitions": "The barrier for holes is the channel's valence edge less the insulator's, and that for electrons is the insulator's conduction edge less the channel's. By our own rule, the glass's valence edge passes over one filled level for every 20 anions, which in oxides usually puts it 0.2 to 0.7 eV under the highest, and with nitrogen can put it further. Its conduction edge passes over up to as many empty levels that are spread over fewer than ten atoms.", "run_times": ["r²SCAN and HSE06 on the channel in our DFT code, 2 runs (3 to 12 atoms): 22 to 28 s each on 16 vCPUs (AMD EPYC, Intel Xeon).", "melt, quench and vibrations of the glass with PET-MAD, 6 runs (115 atoms): 2,476 to 5,601 s each on 4 vCPUs (AMD EPYC).", "r²SCAN relaxation of the glass in our DFT code, 6 runs (115 atoms): 113 to 581 s each on 16 vCPUs (AMD EPYC, Intel Xeon).", "levels of the glass in our DFT code, once with HSE06 and twice with dielectric-dependent PBE0, 6 runs (115 atoms): 352 to 670 s each on 16 vCPUs (AMD EPYC, Intel Xeon).", "melt and quench of the film with PET-MAD, 16 runs (141 atoms): 2,370 to 2,700 s each on 4 vCPUs (AMD EPYC).", "relaxation of the sheet on the film with PET-MAD and D3, 16 runs (177 atoms): 477 to 722 s each on 4 vCPUs (AMD EPYC, Intel Xeon).", "r²SCAN+rVV10 relaxation of the stack in our DFT code, 16 runs (177 atoms): 84 to 195 s each on 16 vCPUs (AMD EPYC, Intel Xeon)."]}